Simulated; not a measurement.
{"formula": "C14H16Ag2F6N6O8S2", "space_group": "C2/m", "property": "lattice thermal conductivity", "of": {"temperature_K": 300}, "method": {"name": "the phonons' Boltzmann equation by relaxation times, with three-phonon and isotope scattering, and wave-like tunnelling between branches, on forces from r²SCAN+rVV10", "program": "The DFT code and phono3py 4.13, with our own scripts for the force constants", "known_error": "In our tests near 300 K, some in PBEsol, crystals that were too anharmonic for this method or had imaginary modes came out at 0.3 to 4 times the measured value."}, "notes": ["Hydrogen's zero-point motion is large, and its effect on the force constants is left out. An element's sites are numbered in the order in which the structure lists them.", "Wavevectors q are in the reciprocal axes of the conventional cell.", "The remaining notes are on the crystal's structure and ground state.", "r²SCAN+rVV10 puts Cu's and Ag's filled d levels too high, so such a compound's gap is typically 0.6 to 1.1 eV too narrow, and can close."], "caution": "Some of these results are doubtful; see the notes after them.", "structure": {"cell": {"a": 18.407, "b": 7.132, "c": 8.982, "beta": 99.8}, "sites": [["Ag", "4i", 0.173, 0, 0.3019], ["C", "4i", -0.0031, 0, 0.8507], ["C", "4i", 0.0639, 0, 0.9485], ["C", "4i", 0.3668, 0, 0.0829], ["C", "8j", 0.1167, 0.403, 0.3247], ["C", "8j", 0.242, 0.4028, 0.3416], ["O", "4i", 0.0853, 0, 0.5062], ["O", "4i", 0.3207, 0, 0.3401], ["O", "8j", 0.0657, 0.3283, 0.6777], ["N", "4i", 0.067, 0, 0.0978], ["N", "8j", 0.1793, 0.3057, 0.3314], ["H", "4i", -0.0063, 0, 0.729], ["H", "4i", 0.1156, 0, 0.906], ["H", "8j", 0.0655, 0.326, 0.3191], ["H", "8j", 0.0744, 0.1092, 0.5633], ["H", "8j", 0.2073, 0.1764, 0.6505], ["S", "4i", 0.3918, 0, 0.2907], ["F", "4i", 0.4273, 0, 0.019], ["F", "8j", 0.1734, 0.3482, 0.965]], "relaxed_in": "r²SCAN+rVV10", "starting_structure": "a measured one from the Crystallography Open Database"}, "values": {"conductivity_W_per_m_K": null}, "ground_state": {"method": "r²SCAN+rVV10", "program": "dft", "energy_above_hull_meV_per_atom": 299, "magnetic_order": "none"}, "notes_on_the_results": {"notes": ["The conductivity isn't settled, since the fitted force constants give imaginary phonons, among them one of 10i cm⁻¹ at the zone-boundary point q = (1, 0, 0) (in the Brillouin zone of C2/m), moving the atoms mostly along b, with 58% of its kinetic energy on F (35% on F2 and 23% on F1) and 16% on C, which may be the fit's error or a real instability.", "With the imaginary modes simply left out, phono3py gives 2.0 W/(m K) at 300 K, as a mean over directions, with principal values from 1.0 to 2.9. That is by relaxation times and tunnelling, and without four-phonon scattering. It may be far off, and counts as no value. In our test in DFT, five real crystals with modes of up to 110i cm⁻¹ came out at 0.3 to 1.9 times their measured conductivities.", "Its harmonic spectrum, by frozen waves, leaves it unsettled whether any mode is imaginary. The lowest came out at 12i cm⁻¹ at the zone-boundary point q = (1, 0, 0).", "The remaining notes are on the crystal's structure and ground state.", "Its volume ends 8% smaller than in the measured structure from which it began. The calculation leaves out thermal and zero-point expansion."]}, "run_times": {"this_property": ["Drawing of randomly displaced supercells: 9 s on 4 vCPUs (AMD EPYC).", "r²SCAN+rVV10 single point, 74 runs: from 11 s (162 atoms, 4 k-points) to 65 s (270 atoms, 2×2×2 k-mesh) on 16 vCPUs (AMD EPYC), summing to 35 min.", "r²SCAN DFPT permittivity and Born charges with their ground state (54 atoms, 32 k-points, further k-points of its own for the field's response): 79 s on 16 vCPUs (Intel Xeon).", "phono3py, harmonic phonons, after a fit of force constants to given forces (54 atoms, 90 q-points): 27 min on 16 vCPUs (AMD EPYC).", "phono3py, phonon Boltzmann transport by relaxation times with three-phonon scattering, after a fit of force constants to given forces (54 atoms, 90 q-points): 34 min on 16 vCPUs (AMD EPYC).", "Together these used 26 vCPU-hours."]}}